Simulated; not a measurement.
{"formula": "Fe2Pd8Sb", "space_group": "C2/m", "property": "electric field gradients and quadrupole couplings", "method": {"name": "r²SCAN", "program": "our DFT code", "known_error": "In our tests on 74 crystals, none a known magnet or with a U, 83 quadrupole couplings lay typically 10% from the measured ones, but small ones can be far off, and in four salts with nearly degenerate d orbitals Fe's Mössbauer splittings were mostly 1.6 to 3 times too large."}, "notes": ["The gradients are for atoms at rest. Vzz is the tensor's principal value of largest size. A coupling is the size of eQVzz/h, for the isotope's tabulated quadrupole moment Q (Stone, IAEA, INDC(NDS)-0833, 2021). A site's number counts its element's sites in the structure's order.", "Spin–orbit coupling is left out, which can move the gradients at and beside Sb. In our tests it moved some heavy elements' by next to nothing, and Bi's in Bi₂Se₃ by over half.", "The gradients are those of the magnetic state, whose order, uneven filling of the orbitals or slight distortion can give a site a gradient or an asymmetry that the structure's symmetry forbids. Where it makes a site's atoms differ, the largest is given. An NQR line leaves out the hyperfine field of that order, which would split it.", "The remaining notes are on the crystal's structure and ground state.", "r²SCAN puts the magnetic metals Cr, Fe and Co too low in energy beside many of their compounds, so one that has been made can seem unstable, most of all where that element is among its competing phases.", "r²SCAN can give a metal moments that are too large, or that the real one lacks, and can choose the wrong order."], "caution": "Some of these results are doubtful; see the notes after them.", "values": {"sites": {"Fe": {"Vzz_1e21_V_per_m2": -1.56, "asymmetry": 0.26}, "Pd1": {"Vzz_1e21_V_per_m2": 1.95, "asymmetry": 0.78, "isotope": "105Pd", "quadrupole_coupling_size_MHz": 31.1, "highest_NQR_line_MHz": 8.53}, "Pd2": {"Vzz_1e21_V_per_m2": -2.33, "asymmetry": 0.69, "isotope": "105Pd", "quadrupole_coupling_size_MHz": 37.2, "highest_NQR_line_MHz": 10.4}, "Pd3": {"Vzz_1e21_V_per_m2": -5.32, "asymmetry": 0.57, "isotope": "105Pd", "quadrupole_coupling_size_MHz": 85.0, "highest_NQR_line_MHz": 24.1}, "Pd4": {"Vzz_1e21_V_per_m2": -5.04, "asymmetry": 0.75, "isotope": "105Pd", "quadrupole_coupling_size_MHz": 80.4, "highest_NQR_line_MHz": 22.2}, "Sb": {"Vzz_1e21_V_per_m2": -9.4, "asymmetry": 0.19, "Vzz_axis": "at 23° to its shortest bond (to Pd)", "isotope": "121Sb", "quadrupole_coupling_size_MHz": 123, "highest_NQR_line_MHz": 36.8}}}, "structure": {"cell": {"a": 13.874, "b": 4.041, "c": 6.157, "beta": 106.01}, "sites": [["Fe", "4i", 0.2795, 0, 0.3483], ["Pd", "4i", 0.1002, 0, 0.4665], ["Pd", "4i", 0.1803, 0, 0.9244], ["Pd", "4i", 0.3446, 0, 0.7786], ["Pd", "4i", 0.4563, 0, 0.2644], ["Sb", "2a", 0, 0, 0]], "relaxed_in": "r²SCAN", "starting_structure": "a calculated one from the Alexandria database"}, "ground_state": {"method": "r²SCAN", "program": "our DFT code", "energy_above_hull_meV_per_atom": 24, "magnetic_order": "ferromagnetic"}, "notes_on_the_results": {"notes": ["By Löwdin's projections, Sb's p orbital along the axis of Vzz holds 1.12 electrons, and the two across it 1.08 each on average. These counts move charge from anions to cations, so they compare only between sites with like neighbours, and to about 0.03 electron. In our tests an imbalance of under 0.2 electron followed the gradient poorly.", "The gradient at Pd1, Pd2, Pd3 and Pd4 is what is left of large parts that cancel. In our repeats of gradients over 0.3 × 10²¹ V/m² that passed our other checks, our DFT code's and VASP's sizes differed by over a quarter at 3 of 36 sites of Pd and 12 of 55 of Pt.", "At Fe, Pd1, Pd2, Pd3 and Pd4, a coarser mesh of k-points may change the gradient by up to a quarter, or by 0.04 × 10²¹ V/m² where it is small."]}, "run_times": {"this_property": ["Our DFT code, r²SCAN single point with electric field gradients, 2 runs (11 atoms, spin-polarised): 71 s (576 k-points) and 2.2 min (1,280 k-points) on 16 vCPUs (AMD EPYC).", "Our DFT code, r²SCAN single point (11 atoms, 576 k-points, spin-polarised): 84 s on 16 vCPUs (AMD EPYC).", "Together these used 77 vCPU-minutes."]}}